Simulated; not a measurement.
{"formula": "BaCd2(AsO4)2", "space_group": "R-3", "property": "band gap", "method": {"name": "HSE06, without phonons or spin–orbit coupling, but for the values that name the coupling", "program": "dft", "known_error": "In our tests on 31 oxides and halides of Zn, Cd, Ga, In, Ge, Sn or Sb, HSE06's gap was nearly always narrower than the measured one, by 0.55 eV on average."}, "values": {"band_gap_eV": 3.8, "gap_type": "direct", "valence_top_at": "Γ", "conduction_bottom_at": "Γ", "least_direct_gap_eV": 3.8, "band_gap_with_spin_orbit_eV": 3.78}, "structure": {"cell": {"a": 5.321, "c": 22.345}, "sites": [["Ba", "3a", 0, 0, 0], ["Cd", "6c", 0, 0, 0.1824], ["As", "6c", 0, 0, 0.4162], ["O", "6c", 0, 0, 0.342], ["O", "18f", 0.0098, 0.3874, 0.2252]], "relaxed_in": "r²SCAN", "starting_structure": "a calculated one, made by putting other elements into a structure from the Materials Project or the Crystallography Open Database and relaxing it with the learned potential PET-OMat"}, "ground_state": {"method": "r²SCAN", "program": "dft", "energy_above_hull_meV_per_atom": 6, "band_gap_eV": 2.68, "magnetic_order": "none"}, "notes_on_the_results": {"notes": ["The gap with spin–orbit coupling is HSE06's, less the 0.02 eV that the coupling takes from the gap in r²SCAN on this structure."]}, "run_times": {"this_property": ["HSE06 single point with band energies (13 atoms, 49 k-points, bands at 3 k-points): 31 s on 16 vCPUs (Intel Xeon).", "r²SCAN+SOC single point with band energies (13 atoms, 49 k-points, with a search for the band edges over many further k-points): 8 s on 16 vCPUs (AMD EPYC).", "Together these used 10 vCPU-minutes.", "Of these, the runs added for a study of the band edges with spin–orbit coupling (methods run: r²SCAN+SOC) used 2.1 vCPU-minutes.", "A calculation may also rest on runs that weren't added for it."]}}